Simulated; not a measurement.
{"formula": "Sc6O2N", "space_group": "R-3", "property": "Bader charges", "method": {"name": "r²SCAN, with Bader's analysis of the density", "program": "our DFT code", "known_error": "In our tests on over 100 crystals, our DFT code's and VASP's mean charges of an element differed by 0.01 e in the median, and by about 0.3 e at most, in perchlorates, where our DFT code's match a calculation with all the electrons."}, "notes": ["A Bader charge is not an oxidation state: in a salt it's usually smaller, and in an alloy it also counts how the atoms share the space.", "Our own script averages the atoms' charges, and gives any maximum of the density on a bond between two like atoms of a non-metal or metalloid to those atoms.", "Electrons between the atoms, as in an electride, count as an atom's unless the density has a maximum there."], "caution": "The crystal's structure or ground state is in some doubt; see the notes after the results.", "values": {"mean_charges_e": {"Sc": 0.91, "O": -1.57, "N": -2.13}, "mean_basin_volumes_Å3": {"Sc": 16.8, "O": 12.7, "N": 14.8}, "electrons_outside_the_atoms_per_formula_unit": 0.19}, "structure": {"cell": {"a": 5.559, "c": 15.983}, "sites": [["Sc", "18f", 0.0098, 0.3555, 0.5837], ["O", "6c", 0, 0, 0.1726], ["N", "3a", 0, 0, 0]], "relaxed_in": "r²SCAN", "starting_structure": "a calculated one from the Alexandria database"}, "ground_state": {"method": "r²SCAN", "program": "our DFT code", "energy_above_hull_meV_per_atom": 101, "magnetic_order": "antiferromagnetic"}, "notes_on_the_results": {"notes": ["The density has maxima away from the nuclei, whose 0.19 electrons per formula unit belong to no atom.", "The remaining notes are on the crystal's structure and ground state.", "Only some starts reach its moments, and DFT often gives such a metal moments that the real one lacks, so this one's may not be real."]}, "run_times": {"this_property": ["Our DFT code, r²SCAN single point with Bader charges, 2 runs (9 atoms, 9×9×9 k-mesh, spin-polarised): 48 to 71 s each on 16 vCPUs (Intel Xeon)."]}}